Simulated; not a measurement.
{"formula": "WIr3", "space_group": "P6_3/mmc", "property": "electron–phonon coupling and superconductivity", "method": {"name": "Harmonic phonons and their coupling to the electrons by linear response in r²SCAN, without spin–orbit coupling, and then the isotropic Eliashberg equations, with an assumed μ* of 0.13, the conventional value (arXiv:cond-mat/9604124), which we take at the phonons' root mean square energy", "program": "dft", "known_error": "In our tests on 39 superconductors it gave 0.3 to 5.5 times the measured transition temperature, and typically 1.3 times, on 20 its λ was typically 1.5 times the value inferred from experiment, and a few metals that hardly superconduct, or don't, got transitions of up to 12 K."}, "notes": ["The mesh of phonons stands for a supercell 11 Å wide. The electrons' smearing of 0.4 eV, with which the phonons were calculated, can hide a weak charge-density wave. For the sums over the Fermi surface, the phonons and their coupling were interpolated onto a much denser mesh.", "Spin–orbit coupling is left out, which may matter with W and Ir.", "Our own script gets the gap at 0 K, which is Δ and not 2Δ, from the isotropic transition by Mitrović's fit, the coherence length from that gap, and the penetration depth from λ and the plasma energy, as means over directions for a crystal without defects."], "caution": "Some of these results are doubtful; see the notes after them.", "values": {"electron_phonon_coupling_lambda": 0.4, "lambda_by_the_element_that_moves": {"W": 0.09, "Ir": 0.31}, "three_lowest_branches_share_of_lambda_percent": 11, "most_strongly_coupled_share_of_the_zone_that_gives_half_of_lambda_percent": 45, "superconducting_temperature_K": 0.38, "superconducting_temperature_at_other_mu_star_K": {"0.10": 0.89, "0.16": 0.12}, "superconducting_temperature_anisotropic_K": 0.4, "superconducting_temperature_by_mcmillans_formula_K": 0.42, "superconducting_temperature_by_allen_and_dynes_formula_K": 0.42, "superconducting_gap_meV": 0.058, "london_penetration_depth_nm": 46, "coherence_length_nm": 1400, "sommerfeld_coefficient_with_phonon_enhancement_mJ_per_K2_per_mol_of_formula_units": 6.9, "states_of_both_spins_at_fermi_level_per_eV_per_atom": 0.52, "plasma_energy_eV": 5.1, "root_mean_square_fermi_speed_1e6_m_per_s": 0.52, "coupling_weighted_logarithmic_mean_phonon_energy_meV": 18, "coupling_weighted_root_mean_square_phonon_energy_meV": 19, "lambda_times_mean_square_phonon_energy_meV2": 150, "phonon_energy_below_which_half_of_lambda_lies_meV": 19, "highest_phonon_energy_meV": 26}, "structure": {"cell": {"a": 5.508, "c": 4.397}, "sites": [["W", "2c", "1/3", "2/3", 0.25], ["Ir", "6h", 0.8336, 0.6672, 0.25]], "relaxed_in": "r²SCAN", "starting_structure": "a measured one from the Crystallography Open Database"}, "ground_state": {"method": "r²SCAN", "program": "dft", "energy_above_hull_meV_per_atom": 0, "magnetic_order": "none"}, "notes_on_the_results": {"notes": ["The anisotropic transition temperature is from equations that let the gap vary over the Fermi surface, and follow the density of states away from the Fermi level. At a quarter of that temperature, the middle 90% of the states at the Fermi level have gaps of 0.049 to 0.069 meV, a spread of 34% of their mean. With a transition under 1 K, that spread is unsure, and isn't among the values.", "With an eighth of the points on the mesh for the Fermi surface, λ comes out 3% higher, and the transition 0.1 K higher. The full mesh's density of states is within 3% of the converged one. The phonons' own mesh wasn't refined. At q = (0, 0, 0.5) and q = (0.5, 0, 0.5) in the reciprocal axes of the cell that is given, where a distortion would double the primitive cell, the phonons are merely interpolated, so an instability there could be missed."]}, "run_times": {"this_property": ["r²SCAN single point, 2 runs (8 atoms): 6 s (96 k-points) and 16 s (891 k-points) on 4 vCPUs (AMD EPYC).", "r²SCAN relaxation (8 atoms, 441 k-points, 3 steps): 12 s on 4 vCPUs (AMD EPYC).", "r²SCAN DFPT electron–phonon coupling with its ground state, Boltzmann resistivity and Eliashberg equations (8 atoms, 324 k-points, 12-point q-mesh, 6,144-point fine k- and q-mesh): 24 min on 60 vCPUs (Intel Xeon).", "Together these used 24 vCPU-hours."]}}